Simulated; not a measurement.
{"formula": "DyAl3", "space_group": "R-3m", "property": "Bader charges", "method": {"name": "r²SCAN, with Bader's analysis of the density", "program": "our DFT code", "known_error": "In our tests on ten compounds of lanthanides with 4f in the core, our DFT code's charge on the lanthanide was 0.03 to 0.08 e higher than VASP's, and no other element's differed by more."}, "notes": ["Sites are numbered by element in the order of the structure's list, and are given only where an element's atoms differ by 0.05 e or more.", "A Bader charge is not an oxidation state: in a salt it's usually smaller, and in an alloy it also counts how the atoms share the space.", "Our own script averages the atoms' charges, and gives any maximum of the density on a bond between two like atoms of a non-metal or metalloid to those atoms.", "Electrons between the atoms, as in an electride, count as an atom's unless the density has a maximum there.", "The remaining notes are on the crystal's structure and ground state.", "Dy is calculated as trivalent, with its 4f electrons held in the core, so their moment and levels are left out. Its PAW file is pslibrary's, regenerated with an added f projector that was set by agreement with VASP."], "structure": {"cell": {"a": 6.154, "c": 21.04}, "sites": [["Dy", "3a", 0, 0, 0], ["Dy", "6c", 0, 0, 0.218], ["Al", "9e", 0.5, 0, 0], ["Al", "18h", 0.1468, 0.8532, 0.5564]], "relaxed_in": "r²SCAN", "starting_structure": "a calculated one from the Materials Project"}, "values": {"mean_charges_e": {"Dy": 1.19, "Al": -0.4}, "charges_of_unlike_sites_e": {"Al1": -0.31, "Al2": -0.44}, "mean_basin_volumes_Å3": {"Dy": 17.5, "Al": 19.7}}, "ground_state": {"method": "r²SCAN", "program": "our DFT code", "energy_above_hull_meV_per_atom": 0, "magnetic_order_without_4f_moments": "none"}, "run_times": {"this_property": ["Our DFT code, r²SCAN single point with Bader charges (12 atoms, 448 k-points): 24 s on 4 vCPUs (AMD EPYC)."]}}